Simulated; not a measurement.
{"what": "The least recoil energy that knocks B off a surface, as in sputtering and in the ion step of plasma atomic layer etching", "surface": "a free monolayer of h-BN", "kick": "It's given to the B atom, along the outward normal.", "series": "Other records change the material, its ending, the modifier, its coverage, the kicked atoms or the angle.", "method": "Born–Oppenheimer molecular dynamics in plane-wave PAW DFT, with r²SCAN in VASP, a cutoff of 400 eV and no dipole correction. It has Γ alone, Gaussian smearing of 0.08 eV, whose free energy it follows, and the PAW files B and N.", "search": "The kicked atoms are given one common velocity, and the rest start still, at 0 K. Velocity Verlet moves them on VASP's forces, with no thermostat and a time step that keeps each move under about 0.1 Å. As bonds stretch, the electrons are solved again from spin-polarised starts, and a lower state is taken. A trial near the threshold then goes back to about where that state became the lower. The energy that it still gains is added to the outward motion of the kicked atoms and their ligands. A trial ends once the leading atom has turned back, or has come clear, with whatever it carries, by 2.5 Å more than the covalent radii's sum and at least 4 Å, or by 0.8 Å less once it's over the whole slab and pulled by under 0.2 eV/Å. One that does neither in 1.6 ps or 700 steps, or that nears the slab's next image, counts as not leaving. One that is clear counts as leaving if it has energy to spare. That is its kinetic energy along the normal, less the binding that remains and the numerical drift of the total energy, of which a hot molecule, or one with atoms that weren't kicked, is charged only its rise's share. The binding comes from the slab and the fragment calculated apart, each neutral and as it stands. Kicks are tried until one that takes it off and one that doesn't lie within 6%. That assumes that a stronger kick never does less, which can fail where the atom runs into others or can take them with it. Where that seemed likely, a weaker kick was tried too.", "limits": "This is one site and one direction, and counts only the first flight. What leaves is taken to be neutral, and the electrons stay in their lowest state that was found. Their total spin is free to change, which a real flight may be too quick for, and would then cost more. There are no vibrations, which would spread the threshold, and no spin–orbit coupling, which would lower it for a heavy open-shell atom. It isn't the ion energy at which sputtering begins, since an ion passes on only part of its energy, and that has to be turned outwards.", "check_against_measurements": "Three thresholds in r²SCAN were checked against electron-beam damage. A threshold's largest part is the energy to free an atom, which was checked by 24 elements' cohesive energies, without zero-point or spin–orbit terms. In r²SCAN those are a mean of 0.36 eV (6%) off, and the differences between elements 0.51 eV (25%), of which 94% have the right sign. Those differences miss the mark of 20% that was set beforehand. The three thresholds meet theirs, which counts as a pass for a compound's bare sheet, though only one of them is such a sheet.", "slab": "B₇₅N₇₅, over 406 Å². The sheet has the bulk crystal's lattice, and hangs free. Its lattice is r²SCAN+rVV10's, from our DFT code. Its free atoms were relaxed in r²SCAN in VASP, to a largest force of 0.03 eV/Å.", "threshold_in_r²SCAN": {"eV": 19.7, "between_eV": [19.18, 20.28], "found": "as the middle of those two kicks, to within 2.8%", "the_B_leaves_just_above_it_as": "B", "ratio_to_the_frozen_removal_energy": 1.17}, "the_kicked_atoms": {"about": "In r²SCAN, before the kick. Bonds are judged by distance, up to 1.25 times the covalent radii's sum, but none is counted between a compound's cations, and only one for an H on a non-metal. Bader's charges scatter by about 0.1 e between like atoms.", "kicked_mass_Da": 10.8, "depth_of_the_B_under_the_highest_atom_Å": 0.0, "bonds_to_the_rest_Å": {"B–N": [1.44, 1.44, 1.44]}, "Bader_charges_e": {"the_kicked_B": 2.22, "mean_of_the_atoms_that_hold_it": {"N": -2.22}}, "the_slab's_gap_on_these_k_points_eV": 5.43}, "frozen_removal_energy": {"about": "The energy to take the kicked atoms far away with every atom frozen, theirs and the slab's, as single points on the r²SCAN structure. The slab and the free atoms are each neutral, and each the lowest that a few starting spins led to. The other methods start from r²SCAN's electronic states, and only rVV10 has long-range dispersion. Nothing relaxes, so it's more than a desorption energy.", "eV": {"r²SCAN": 16.9, "r²SCAN+rVV10": 16.97, "PBEsol": 17.41, "RPBE": 15.95, "HSE06": 17.37}, "the_methods": "agree that it costs energy", "spread_eV": 1.46, "spread_%_of_r²SCAN's": 8.7, "moments_in_r²SCAN_μB": {"free B": 1, "the slab that is left": 1.0}}, "trials_in_r²SCAN": [{"kick_eV": 19.18, "outcome": "the B turned back", "after_fs": 85, "steps_calculated": 61, "highest_rise_Å": 3.88, "gained_by_changes_of_spin_state_eV": 0.58, "drift_of_the_total_energy_%_of_the_kick": 0.3}, {"kick_eV": 20.28, "outcome": "B leaves", "after_fs": 47, "steps_calculated": 53, "highest_rise_Å": 4.26, "kinetic_energy_along_the_normal_eV": 1.56, "binding_that_remains_eV": 0.15, "spare_eV": 1.37, "gained_by_changes_of_spin_state_eV": 0.66, "drift_of_the_total_energy_%_of_the_kick": 0.2}, {"kick_eV": 21.44, "outcome": "B leaves", "after_fs": 39, "steps_calculated": 53, "highest_rise_Å": 4.18, "kinetic_energy_along_the_normal_eV": 3.05, "binding_that_remains_eV": 0.15, "spare_eV": 2.91, "gained_by_changes_of_spin_state_eV": 0.49, "drift_of_the_total_energy_%_of_the_kick": -0.1}, {"kick_eV": 23.96, "outcome": "B leaves", "after_fs": 30, "steps_calculated": 51, "highest_rise_Å": 4.02, "kinetic_energy_along_the_normal_eV": 5.93, "binding_that_remains_eV": 0.17, "spare_eV": 5.89, "gained_by_changes_of_spin_state_eV": 0.04, "drift_of_the_total_energy_%_of_the_kick": -0.5}], "least_energy_of_a_particle_that_could_give_the_kick": {"about": "By the kinematics of one elastic head-on collision, from the r²SCAN threshold. They hold only for one direct hit from behind the atom, as by an electron that has crossed a thin foil, and aren't thresholds for a plasma's ions.", "an_ion_eV": {"He": 25.0, "Ne": 21.7, "Ar": 29.4, "Kr": 48.7, "Xe": 70.2}, "an_electron_keV": 89.4}, "tests_of_the_method": {"The frozen removal energy in r²SCAN on a shifted 2×2 mesh": {"eV": 16.9, "difference_eV": 0.0, "difference_%": 0.0}}, "structure": {"about": "In Å, with atoms counted from 0.", "cell": [[18.754, 10.828, 0.0], [-18.754, 10.828, 0.0], [0.0, 0.0, 14.0]], "symbols": ["B", "B", "B", "B", "B", "B", "B", "B", "B", "B", "B", "B", "B", "B", "B", "B", "B", "B", "B", "B", "B", "B", "B", "B", "B", "N", "N", "N", "N", "N", "N", "N", "N", "N", "N", "N", "N", "N", "N", "N", "N", "N", "N", "N", "N", "N", "N", "N", "N", "N", "B", "B", "B", "B", "B", "B", "B", "B", "B", "B", "B", "B", "B", "B", "B", "B", "B", "B", "B", "B", "B", "B", "B", "B", "B", "N", "N", "N", "N", "N", "N", "N", "N", "N", "N", "N", "N", "N", "N", "N", "N", "N", "N", "N", "N", "N", "N", "N", "N", "N", "B", "B", "B", "B", "B", "B", "B", "B", "B", "B", "B", "B", "B", "B", "B", "B", "B", "B", "B", "B", "B", "B", "B", "B", "B", "N", "N", "N", "N", "N", "N", "N", "N", "N", "N", "N", "N", "N", "N", "N", "N", "N", "N", "N", "N", "N", "N", "N", "N", "N"], "positions": [[0.0, 1.444, 2.028], [-1.25, 3.609, 2.017], [-2.5, 5.774, 2.005], [-3.75, 7.94, 2.004], [-5.001, 10.106, 2.016], [-16.253, 12.271, 2.015], [1.25, 3.609, 2.016], [0.0, 5.774, 2.006], [-1.25, 7.94, 2.002], [-2.5, 10.106, 2.006], [-13.753, 12.271, 2.002], [3.751, 3.609, 2.005], [2.501, 5.774, 2.002], [1.25, 7.94, 2.0], [0.0, 10.105, 2.001], [-11.252, 12.271, 2.002], [-12.502, 14.437, 2.0], [5.001, 5.774, 2.0], [3.751, 7.94, 2.002], [2.501, 10.105, 2.004], [-8.752, 12.271, 2.015], [-10.002, 14.437, 2.006], [7.502, 5.774, 2.001], [6.252, 7.94, 2.006], [5.001, 10.106, 2.015], [-17.504, 11.549, 2.024], [0.0, 2.887, 2.026], [-1.25, 5.053, 2.01], [-2.5, 7.218, 2.003], [-3.75, 9.384, 2.009], [-15.003, 11.549, 2.008], [2.501, 2.887, 2.013], [1.251, 5.053, 2.008], [0.0, 7.218, 2.002], [-1.25, 9.384, 2.003], [-12.502, 11.549, 2.001], [-13.752, 13.715, 2.002], [3.751, 5.053, 2.002], [2.501, 7.218, 2.0], [1.25, 9.384, 2.002], [-10.002, 11.549, 2.007], [-11.252, 13.715, 2.002], [6.252, 5.053, 2.0], [5.001, 7.218, 2.002], [3.751, 9.384, 2.007], [-7.502, 11.549, 2.024], [-8.752, 13.715, 2.015], [-10.002, 15.88, 2.004], [7.502, 7.218, 2.004], [6.252, 9.384, 2.014], [-6.251, 12.271, 2.028], [-7.502, 14.436, 2.017], [-8.752, 16.602, 2.005], [8.752, 7.94, 2.004], [7.502, 10.106, 2.016], [-3.751, 12.271, 2.015], [-5.001, 14.437, 2.016], [-6.251, 16.602, 2.006], [11.253, 7.94, 2.002], [10.002, 10.106, 2.006], [-1.25, 12.271, 2.002], [-2.5, 14.437, 2.005], [-3.75, 16.602, 2.002], [-5.001, 18.768, 2.0], [12.503, 10.105, 2.001], [1.25, 12.271, 2.002], [0.0, 14.437, 2.0], [-1.25, 16.602, 2.0], [-2.5, 18.768, 2.002], [15.003, 10.105, 2.004], [3.751, 12.271, 2.015], [2.501, 14.437, 2.006], [1.25, 16.602, 2.001], [0.0, 18.768, 2.006], [-1.25, 20.933, 2.015], [-5.001, 11.549, 2.024], [-6.251, 13.715, 2.026], [-7.501, 15.88, 2.01], [10.002, 7.218, 2.003], [8.752, 9.384, 2.009], [-2.5, 11.549, 2.008], [-3.75, 13.715, 2.013], [-5.001, 15.88, 2.008], [-6.251, 18.046, 2.002], [11.253, 9.384, 2.003], [0.0, 11.549, 2.001], [-1.25, 13.715, 2.002], [-2.5, 15.88, 2.002], [-3.75, 18.046, 2.0], [13.753, 9.384, 2.002], [2.501, 11.549, 2.007], [1.251, 13.715, 2.002], [0.0, 15.88, 2.0], [-1.25, 18.046, 2.002], [-2.5, 20.211, 2.007], [5.001, 11.549, 2.024], [3.751, 13.715, 2.015], [2.501, 15.88, 2.004], [1.25, 18.046, 2.004], [0.0, 20.211, 2.014], [6.251, 12.271, 2.028], [5.001, 14.436, 2.017], [3.751, 16.602, 2.005], [2.501, 18.768, 2.004], [-17.504, 10.106, 2.016], [8.752, 12.271, 2.015], [7.502, 14.437, 2.016], [6.252, 16.602, 2.006], [-13.752, 7.94, 2.002], [-15.003, 10.106, 2.006], [11.253, 12.271, 2.002], [10.002, 14.437, 2.005], [-10.002, 5.774, 2.002], [-11.252, 7.94, 2.0], [-12.502, 10.105, 2.001], [13.753, 12.271, 2.002], [-6.251, 3.609, 2.0], [-7.501, 5.774, 2.0], [-8.752, 7.94, 2.002], [-10.002, 10.105, 2.004], [16.254, 12.271, 2.015], [-3.75, 3.609, 2.006], [-5.001, 5.774, 2.001], [-6.251, 7.94, 2.006], [-7.501, 10.106, 2.015], [7.502, 11.549, 2.024], [6.252, 13.715, 2.026], [5.001, 15.88, 2.01], [3.751, 18.046, 2.003], [-16.253, 9.384, 2.009], [10.002, 11.549, 2.008], [8.752, 13.715, 2.013], [7.502, 15.88, 2.008], [6.252, 18.046, 2.002], [-13.753, 9.384, 2.003], [12.503, 11.549, 2.001], [11.253, 13.715, 2.002], [-8.752, 5.053, 2.002], [-10.002, 7.218, 2.0], [-11.252, 9.384, 2.002], [15.003, 11.549, 2.007], [-5.001, 2.887, 2.002], [-6.251, 5.053, 2.0], [-7.501, 7.218, 2.002], [-8.752, 9.384, 2.007], [17.504, 11.549, 2.024], [-2.5, 2.887, 2.015], [-3.75, 5.053, 2.004], [-5.001, 7.218, 2.004], [-6.251, 9.384, 2.014]], "held_atoms": [], "kicked_atoms": [0], "direction_of_the_kick": [0, 0, 1], "moves_of_over_0.2_Å_by_the_end_of_the_trial_at_20.28_eV": {"B 0": [0.0, 0.01, 4.26], "B 1": [-0.01, 0.01, 0.33], "B 5": [0.01, -0.01, 0.33], "B 6": [0.01, 0.0, 0.33], "N 25": [0.23, -0.13, 0.88], "N 26": [0.0, 0.26, 0.88], "B 74": [-0.01, 0.0, 0.33], "B 104": [0.01, 0.0, 0.33], "B 120": [-0.01, -0.01, 0.33], "N 145": [-0.23, -0.13, 0.88]}}, "run_times": ["r²SCAN relaxation in VASP (150 atoms): 323 s on 32 vCPUs (AMD EPYC).", "single point in VASP (r²SCAN), 7 runs (149 to 150 atoms): 272 to 1,607 s each on 32 vCPUs (AMD EPYC, Intel Xeon).", "single points of a free atom or molecule in VASP, in several spin states (r²SCAN) (1 atoms): 25 s on 16 vCPUs (AMD EPYC).", "a leg of a r²SCAN trajectory in VASP, 21 runs (150 atoms): 1,738 to 8,196 s each on 32 vCPUs (AMD EPYC, Intel Xeon).", "single points in VASP (r²SCAN, r²SCAN+rVV10, PBEsol, RPBE), 2 runs (149 to 150 atoms): 238 to 1,633 s each on 32 vCPUs (AMD EPYC, Intel Xeon).", "single points of a free atom or molecule in VASP, in several spin states (r²SCAN, r²SCAN+rVV10, PBEsol, RPBE) (1 atoms): 45 s on 16 vCPUs (AMD EPYC).", "r²SCAN single point in VASP, with Bader's charges by critic2 (150 atoms): 300 s on 32 vCPUs (AMD EPYC).", "single points in VASP (r²SCAN, HSE06), 2 runs (149 to 150 atoms): 966 to 1,781 s each on 32 vCPUs (AMD EPYC, Intel Xeon).", "single points of a free atom or molecule in VASP, in several spin states (r²SCAN, HSE06) (1 atoms): 37 s on 16 vCPUs (AMD EPYC)."]}